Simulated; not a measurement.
{"material": "amorphous SiO₂/largely crystalline HfO₂ with an oxide layer of 75% Nd and 25% Mo", "family": "dipole layers between amorphous silica and largely crystalline hafnia", "design": {"dopant": "Nd", "codopant": "Mo", "share": 25}, "added_cations_1e14_per_cm2": {"Mo": 1.81, "Nd": 5.44}, "method": "Learned potentials made this structure. NEP89 quenched the two films, and PET-MAD relaxed them, and then, with every mass set to 25 u, melted the middle of the stack at 5000 K, held it at 3200 K for 4.5 ps, cooled it to 1400 K in 9 ps and then to 100 K, and relaxed it. r²SCAN in our DFT code at 500 eV (PAW, Γ point, dipole correction) then relaxed it for up to 12 steps, towards 0.12 eV/Å. Atoms tagged 0 stayed where the potentials put them, and those tagged 2 moved as one body. The undoped stacks' and crystalline oxides' values were calculated beforehand in our DFT code, with the same PAW files. A threshold shift is the vacuum step of a blank, which is the same stack with a layer of HfO₂, less this stack's. The learned potential is poor for open 4f shells, so it melted La in place of Nd, and only the DFT relaxation tells the two apart. There Nd is trivalent, with its 4f electrons held in the core, so their levels are left out of the gap.", "check_against_measurements": "This method missed its check: for six elements, differences between mean shifts were 0.32 V off, where 0.25 was allowed and predicting no change gives 0.44. That supports a large change's direction, and not its size. The other quantities are unchecked. No measured shift was compared for Mo. No measured shift was compared for Nd.", "limits": "There is no silicon channel, gate metal or fixed charge, and the layer was put at the interface by hand. The potentials have no explicit long-range electrostatics. PET-MAD's energies favour large dipoles more than r²SCAN's do, so it probably exaggerates differences between layers. The slab's free faces can set its gap. The melt's height is fixed by an assumed volume for each oxide, which the added thickness mostly repeats.", "note": "This is one small glass. Its step scatters from glass to glass by 0.6 to 1.2 V, depending on the layer, so only the mean of many is a prediction. A state's shares are as our DFT code divides it among the atoms, and another division would give other shares.", "caution": "Some of these results are doubtful; see the notes after them.", "zero_of_the_shifts": "The blank only adds HfO₂ to HfO₂, which should shift nothing, yet its vacuum step lies 0.26 ± 0.05 V from that of the stack with no layer, for an unknown cause. So the zero of these shifts is unsure by about that much, and those from the blank were mostly more negative than the measured ones.", "threshold_shift_of_all_cells_V": {"mean": -0.444, "standard_error": 0.076, "cells": 126, "mean_from_the_stack_with_no_layer": -0.181}, "r2SCAN": {"vacuum_step_hafnia_less_silica_eV": -1.016, "slab_gap_eV": 2.768, "highest_filled_state_shares": {"O": 0.94, "Si": 0.0, "Hf": 0.03, "Nd": 0.03, "Mo": 0.0}, "lowest_empty_state_shares": {"O": 0.4, "Si": 0.01, "Hf": 0.0, "Nd": 0.02, "Mo": 0.57}, "threshold_shift_V": -0.679, "largest_force_left_eV_per_angstrom": 0.069, "dopants": {"Mo": {"effective_coordination_number": 4.08, "oxygen_bond_angstrom": 1.788, "share_of_its_oxygens_on_Si": 0.33, "share_of_its_oxygens_on_Hf": 0.33}, "Nd": {"effective_coordination_number": 5.66, "oxygen_bond_angstrom": 2.401, "share_of_its_oxygens_on_Si": 0.17, "share_of_its_oxygens_on_Hf": 0.79}}, "Si_O_Si_bridges": 43, "oxygens_on_one_Si": 10, "O_O_bonds": 0}, "structure_from_the_learned_potentials": {"cell_angstrom": [10.5, 10.5, 30.0], "elements": "O O O O O Si Si O O O O O O O Si O O Si O O O Si Si Si Si O O Si O O O Si O Si O O O O O O O Si O O O Si O Si O O Si Si O O Si O Si O O Si Si O O O Si O Si O O Si O Si O O O O Hf Hf O Hf Hf O O O O O O O O Hf O O Hf Hf O Hf O Hf Hf O O O Hf O Hf Hf O Hf O Hf O O O O Hf O Hf Hf O Hf O Hf O Hf O O O O O O O O O O O O O O O Hf Hf Hf O O O O Nd O O O O Mo O Nd Nd O Nd O Nd Mo O O O O O O Nd", "tags": "00010000110000011110000101110100111110010010011010111110110100111001111021121221221111122221212221111121122211212212122211121112221211222121211211111111111111111111111", "positions_angstrom": [[8.595, 2.858, 5.349], [7.49, 2.323, 7.659], [4.572, 2.184, 7.943], [3.292, 8.908, 13.367], [8.938, 7.068, 8.6], [7.246, 3.088, 6.25], [4.482, 1.883, 6.354], [7.182, 4.684, 6.532], [9.926, 4.742, 11.61], [1.104, 2.679, 13.205], [0.291, 10.341, 8.013], [3.583, 8.041, 5.897], [9.866, 8.601, 6.307], [5.073, 6.066, 6.461], [10.054, 2.414, 5.951], [1.435, 5.441, 12.726], [3.318, 3.796, 12.328], [4.9, 1.431, 9.389], [3.702, 6.489, 12.166], [5.875, 2.416, 5.67], [7.478, 7.368, 6.499], [3.532, 6.531, 6.501], [8.811, 2.454, 8.581], [3.96, 7.456, 13.459], [6.568, 6.095, 7.036], [8.768, 3.833, 9.4], [3.501, 0.708, 9.921], [6.102, 1.705, 14.543], [2.935, 6.519, 8.022], [3.539, 4.93, 9.974], [10.207, 0.818, 5.613], [3.209, 9.513, 6.485], [3.616, 6.769, 14.887], [0.557, 8.992, 11.368], [9.732, 4.269, 15.737], [2.247, 4.105, 14.861], [9.01, 1.162, 9.507], [2.65, 5.409, 5.687], [6.499, 6.269, 8.657], [5.412, 2.508, 10.471], [4.184, 0.282, 6.109], [2.167, 3.931, 6.228], [1.125, 5.724, 9.921], [8.343, 9.506, 8.126], [10.048, 2.59, 7.561], [7.616, 6.942, 9.611], [5.764, 2.422, 13.112], [9.527, 10.202, 9.023], [7.902, 5.918, 10.795], [0.786, 3.398, 5.525], [4.018, 5.052, 11.51], [2.022, 4.04, 13.271], [9.853, 9.418, 10.372], [5.987, 0.199, 9.51], [0.558, 5.878, 11.447], [2.064, 4.099, 7.863], [3.223, 9.59, 9.67], [4.472, 8.771, 10.297], [1.741, 9.798, 5.889], [8.55, 4.445, 10.869], [8.673, 8.107, 7.331], [3.147, 9.31, 8.087], [0.229, 7.431, 11.697], [5.599, 7.658, 13.394], [5.939, 9.43, 10.582], [3.262, 2.797, 5.824], [2.335, 5.307, 8.933], [7.074, 8.322, 10.25], [7.714, 3.339, 11.684], [6.11, 3.203, 11.76], [5.037, 6.927, 17.844], [0.245, 10.005, 6.423], [3.951, 2.669, 24.584], [3.035, 2.873, 19.576], [1.428, 0.746, 19.756], [1.509, 2.668, 24.645], [6.75, 1.237, 20.287], [2.659, 4.418, 24.219], [9.159, 7.917, 22.63], [8.747, 8.196, 20.44], [0.07, 6.167, 23.12], [9.2, 9.673, 24.581], [7.03, 8.115, 19.312], [7.65, 5.735, 14.511], [6.038, 9.918, 12.13], [1.371, 5.847, 17.19], [0.099, 2.757, 21.074], [9.199, 2.672, 24.583], [6.758, 2.67, 24.638], [2.658, 0.917, 24.218], [6.438, 0.92, 22.82], [0.1, 6.087, 21.072], [7.905, 4.419, 24.212], [1.737, 4.229, 18.455], [1.509, 9.666, 24.643], [0.072, 2.669, 23.115], [9.161, 0.926, 22.627], [0.756, 2.704, 15.263], [9.954, 0.937, 20.376], [5.292, 10.359, 20.586], [9.898, 1.017, 18.362], [6.38, 1.247, 18.364], [2.658, 7.916, 24.221], [2.529, 8.03, 17.733], [9.443, 4.464, 20.516], [5.32, 6.17, 23.11], [6.434, 4.42, 22.821], [7.905, 7.919, 24.213], [10.232, 4.207, 18.714], [3.388, 0.847, 20.381], [3.911, 0.92, 22.633], [8.154, 10.26, 20.365], [6.758, 6.17, 24.636], [3.951, 9.672, 24.59], [6.444, 6.117, 19.148], [3.91, 7.924, 22.634], [1.368, 0.626, 17.722], [7.908, 0.92, 24.21], [1.187, 0.919, 22.829], [0.074, 9.667, 23.114], [2.676, 5.447, 19.805], [4.272, 4.306, 20.433], [5.193, 2.502, 21.028], [5.321, 2.669, 23.112], [9.618, 7.252, 15.912], [7.696, 5.45, 17.353], [3.468, 0.603, 18.153], [1.185, 4.42, 22.833], [1.511, 6.167, 24.651], [3.954, 6.17, 24.587], [8.258, 2.618, 20.064], [6.759, 9.67, 24.638], [0.49, 9.578, 16.714], [10.141, 7.857, 19.045], [9.156, 4.426, 22.628], [3.907, 4.424, 22.631], [9.2, 6.169, 24.592], [10.444, 9.497, 21.055], [1.186, 7.914, 22.832], [3.398, 6.381, 16.796], [5.32, 9.67, 23.115], [0.54, 7.701, 17.358], [7.177, 0.497, 14.242], [6.436, 7.921, 22.822], [4.624, 1.167, 14.995], [6.606, 2.66, 15.755], [9.881, 10.123, 14.678], [3.156, 9.38, 20.148], [1.626, 0.878, 15.21], [0.634, 9.908, 12.691], [8.126, 6.012, 20.282], [8.658, 5.699, 15.855], [9.556, 1.653, 15.598], [8.407, 2.59, 17.45], [4.6, 2.5, 17.172], [5.275, 6.079, 20.862], [1.985, 7.605, 20.509], [6.095, 9.039, 15.593], [5.045, 9.232, 18.412], [6.59, 9.123, 13.925], [5.578, 4.73, 11.712], [8.21, 8.545, 13.804], [3.495, 4.478, 17.306], [5.644, 4.237, 18.968], [1.915, 9.167, 10.489], [1.492, 2.571, 17.2], [2.923, 0.587, 13.316]]}, "structure_after_r2SCAN": {"cell_angstrom": [10.5, 10.5, 30.0], "elements": "O O O O O Si Si O O O O O O O Si O O Si O O O Si Si Si Si O O Si O O O Si O Si O O O O O O O Si O O O Si O Si O O Si Si O O Si O Si O O Si Si O O O Si O Si O O Si O Si O O O O Hf Hf O Hf Hf O O O O O O O O Hf O O Hf Hf O Hf O Hf Hf O O O Hf O Hf Hf O Hf O Hf O O O O Hf O Hf Hf O Hf O Hf O Hf O O O O O O O O O O O O O O O Hf Hf Hf O O O O Nd O O O O Mo O Nd Nd O Nd O Nd Mo O O O O O O Nd", "tags": "00010000110000011110000101110100111110010010011010111110110100111001111021121221221111122221212221111121122211212212122211121112221211222121211211111111111111111111111", "positions_angstrom": [[8.595, 2.858, 5.349], [7.49, 2.323, 7.659], [4.572, 2.184, 7.943], [3.279, 8.727, 13.322], [8.938, 7.068, 8.6], [7.246, 3.088, 6.25], [4.482, 1.883, 6.354], [7.182, 4.684, 6.532], [9.982, 4.699, 11.602], [1.345, 2.562, 13.132], [0.291, 10.341, 8.013], [3.583, 8.041, 5.897], [9.866, 8.601, 6.307], [5.073, 6.066, 6.461], [10.054, 2.414, 5.951], [1.491, 5.367, 12.742], [3.456, 3.823, 12.331], [4.919, 1.404, 9.367], [3.689, 6.485, 11.889], [5.875, 2.416, 5.67], [7.478, 7.368, 6.499], [3.532, 6.531, 6.501], [8.811, 2.454, 8.581], [3.992, 7.304, 13.273], [6.568, 6.095, 7.036], [8.791, 3.85, 9.371], [3.531, 0.675, 9.95], [6.053, 1.578, 14.389], [2.935, 6.519, 8.022], [3.546, 4.793, 9.887], [10.207, 0.818, 5.613], [3.209, 9.513, 6.485], [3.738, 6.39, 14.569], [0.572, 8.925, 11.302], [9.701, 3.913, 15.197], [2.292, 4.04, 14.872], [9.014, 1.16, 9.514], [2.65, 5.409, 5.687], [6.499, 6.269, 8.657], [5.485, 2.471, 10.415], [4.184, 0.282, 6.109], [2.167, 3.931, 6.228], [1.156, 5.736, 9.934], [8.343, 9.506, 8.126], [10.048, 2.59, 7.561], [7.628, 6.928, 9.611], [5.827, 2.42, 13.029], [9.527, 10.202, 9.023], [7.968, 5.922, 10.794], [0.786, 3.398, 5.525], [4.08, 5.013, 11.39], [2.156, 3.987, 13.267], [9.859, 9.355, 10.329], [5.982, 0.15, 9.431], [0.616, 5.833, 11.474], [2.064, 4.099, 7.863], [3.248, 9.561, 9.659], [4.489, 8.72, 10.246], [1.741, 9.798, 5.889], [8.603, 4.444, 10.853], [8.673, 8.107, 7.331], [3.147, 9.31, 8.087], [0.27, 7.387, 11.722], [5.622, 7.564, 13.149], [5.94, 9.403, 10.534], [3.262, 2.797, 5.824], [2.335, 5.307, 8.933], [7.096, 8.312, 10.238], [7.776, 3.319, 11.643], [6.173, 3.2, 11.689], [4.969, 6.25, 17.447], [0.245, 10.005, 6.423], [3.955, 1.938, 24.168], [3.028, 2.201, 19.286], [1.438, 0.041, 19.361], [1.514, 1.938, 24.229], [6.762, 0.506, 19.889], [2.663, 3.687, 23.803], [9.163, 7.187, 22.215], [8.727, 7.494, 20.012], [0.075, 5.436, 22.705], [9.204, 8.942, 24.165], [7.011, 7.468, 18.866], [7.445, 5.362, 14.209], [5.994, 9.912, 12.068], [1.288, 5.243, 17.046], [0.1, 2.073, 20.648], [9.203, 1.941, 24.167], [6.762, 1.939, 24.222], [2.662, 0.187, 23.802], [6.443, 0.189, 22.404], [0.078, 5.353, 20.647], [7.909, 3.688, 23.796], [1.682, 3.649, 18.319], [1.514, 8.935, 24.228], [0.076, 1.939, 22.699], [9.166, 0.195, 22.211], [0.76, 2.439, 15.11], [9.982, 0.241, 19.965], [5.296, 9.638, 20.145], [9.905, 0.451, 17.975], [6.43, 0.631, 17.975], [2.662, 7.186, 23.805], [2.544, 7.404, 17.233], [9.342, 3.784, 20.131], [5.325, 5.439, 22.695], [6.439, 3.689, 22.405], [7.91, 7.188, 23.797], [10.115, 3.51, 18.323], [3.398, 0.124, 19.986], [3.915, 0.189, 22.217], [8.189, 9.554, 19.947], [6.763, 5.44, 24.22], [3.956, 8.941, 24.174], [6.402, 5.492, 18.727], [3.914, 7.193, 22.218], [1.387, 0.107, 17.326], [7.912, 0.189, 23.794], [1.191, 0.188, 22.413], [0.078, 8.936, 22.698], [2.652, 4.805, 19.675], [4.304, 3.632, 20.072], [5.212, 1.784, 20.62], [5.325, 1.939, 22.696], [9.543, 6.756, 15.576], [7.712, 4.879, 17.039], [3.485, -0.011, 17.766], [1.189, 3.69, 22.417], [1.516, 5.436, 24.235], [3.958, 5.439, 24.171], [8.216, 1.952, 19.727], [6.764, 8.94, 24.223], [0.522, 9.043, 16.337], [10.175, 7.229, 18.641], [9.16, 3.695, 22.212], [3.912, 3.693, 22.215], [9.204, 5.438, 24.176], [10.48, 8.77, 20.649], [1.191, 7.183, 22.416], [3.306, 5.685, 16.381], [5.324, 8.94, 22.699], [0.535, 7.13, 16.941], [7.109, 0.344, 14.156], [6.441, 7.19, 22.406], [4.551, 1.027, 14.741], [6.532, 2.435, 15.667], [9.906, 9.852, 14.513], [3.157, 8.667, 19.674], [1.564, 0.544, 14.99], [0.648, 9.882, 12.585], [8.096, 5.38, 19.888], [8.542, 5.233, 15.48], [9.584, 1.376, 15.375], [8.321, 2.089, 17.236], [4.592, 1.951, 17.041], [5.304, 5.387, 20.48], [1.881, 6.958, 20.111], [5.961, 8.831, 15.467], [4.952, 8.536, 17.97], [6.551, 8.997, 13.828], [5.65, 4.726, 11.562], [8.179, 8.415, 13.73], [3.464, 3.905, 17.249], [5.723, 3.543, 18.608], [1.94, 9.115, 10.457], [1.559, 2.09, 16.95], [2.886, 0.384, 13.169]]}, "notes_on_the_results": {"known_limit": "Where our DFT code holds a lanthanide's 4f shell in the core, it uses pslibrary's PAW files with an added f projector. That projector was set by agreement with VASP, so a repeat in VASP isn't wholly independent. "}, "run_times": ["melt and quench of 2 cells with the learned potential PET-MAD, 64 runs (167 atoms): 3,159 to 6,174 s each on 4 vCPUs (AMD EPYC).", "r²SCAN relaxation in our DFT code, 128 runs (167 atoms): 173 to 892 s each on 16 vCPUs (AMD EPYC, Intel Xeon).", "HSE06 single point in our DFT code, 4 runs (167 atoms): 528 to 905 s each on 16 vCPUs (AMD EPYC)."]}